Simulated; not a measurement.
{"formula": "SiC", "space_group": "F-43m", "property": "point defect", "of": {"defect": "Ga on Si's site"}, "method": {"name": "HSE06 supercell at one k-point, with the atoms relaxed from where r²SCAN left them after a search in PBEsol, and corrected for its size", "program": "VASP 6.6.1, with our DFT code for the band gap and the permittivities, and pydefect 0.10.1 for the correction", "known_error": "Only two deep acceptors' levels were checked, which were 0.06 and 0.13 eV deeper than measured; it binds localised holes less deeply than our study in r²SCAN, by up to 2 eV in the widest gaps; those tests had no relaxation in the hybrid. This method failed a later check on impurities of many sorts, though it would have passed without the cases in Ge. It missed 11 of 52 measured levels, and we allowed at most a fifth. With each missed one put at a band edge, it was off by 17% of the gap on average, and a guess of mid-gap by 24%. That leaves out 54 more, which it hadn't settled or hadn't been run for. Of the 33 in hosts other than Ge it missed 2, and was off by 9%, against that guess's 24%."}, "notes": ["Charges from +1 to −1 were calculated, in a supercell of 72 atoms whose images lie 9.7 Å apart. There, at one mean-value k-point, away from Γ, VASP relaxed eight defect structures with PBEsol, and then, with r²SCAN, the best at each charge that the defect held. A relaxation stops, often at its first step in the second functional, once it is predicted to gain under 4 meV more in the first or 8 meV in the second, and that gain is counted. One that runs out of steps may have up to 50 meV left. The size correction (after Kumagai and Oba) uses a static permittivity of 9.8.", "Only the nearest neighbours are listed, so longer bonds may be left out.", "The remaining notes are on the crystal's structure and ground state.", "The gap in r²SCAN is typically 20 to 30% too narrow, by our tests."], "caution": "Some of these results are doubtful; see the notes after them.", "values": {"host_band_gap_eV": 2.23, "stable_charges": [0, -1], "further_charges_may_be_stable": true, "transition_levels": [{"charges": "0/-1", "above_valence_band_eV": null, "below_conduction_band_eV": null}]}, "structure": {"cell": {"a": 4.356}, "sites": [["Si", "4a", 0, 0, 0], ["C", "4c", 0.25, 0.25, 0.25]], "relaxed_in": "r²SCAN", "starting_structure": "a measured one from the Crystallography Open Database"}, "ground_state": {"method": "r²SCAN", "program": "our DFT code", "energy_above_hull_meV_per_atom": 0, "magnetic_order": "none"}, "notes_on_the_results": {"notes": ["VASP then relaxed the perfect cell and two of the defect's structures in HSE06, on the same lattice. The perfect cell's atoms hardly moved. The valence-band top is the perfect cell's highest level, moved by r²SCAN's step from its k-point to the true top, and the gap of 2.2 eV is HSE06's by our DFT code.", "A carrier is widely spread in the hybrid. In so small a cell its exchange with itself and the size correction then make its level too deep, so that isn't settled. In our tests such acceptors came out 0.15 to 0.35 eV deeper than measured.", "With r²SCAN, VASP also ran the states that are stable or nearly so in a larger supercell, of 144 atoms whose images lie 12.7 Å apart, but at a charge of 0, a carrier that was held in the first cell didn't stay localised there. So they all keep the first cell's energies, of which that state's is less sure than usual.", "As the Fermi level rises through the gap, the defect's charge goes from 0 to −1. (0/−1) isn't settled, and came out 0.45 eV above the valence-band top and 1.78 eV below the conduction-band bottom. No positive state was found to be stable in the gap (but no starting structure put a second hole into the first one's distortion).", "Counting from the valence-band top, the study from r²SCAN's energies, in the same gap, has (0/−1) at 0.27 eV. That study's energy at a charge of 0 isn't plain r²SCAN's, whose self-interaction tends to spread a carrier. The trapped hole's energy is taken from its orbital, as calculated in the same structure without that carrier. Not all of that study's levels are settled.", "At a charge of −1, it has 4 C at 1.99 Å, where Si had 4 C at 1.89 Å. At a charge of 0, with one unpaired electron, it has 4 C at 1.98 to 2.05 Å, where Si had 4 C at 1.89 Å.", "The defect's own relaxation in HSE06 gained 0.26 eV at 0 and 0.00 eV at −1. At a charge of 0 a carrier has a wide orbital, which in so small a cell gains up to 0.18 eV too much by exchange with itself, so it may be bound that much less.", "The following capture's numbers are only for information, and aren't settled, since its level isn't. At a charge of 0 the defect can capture an electron from the conduction-band bottom, which frees 1.78 eV. The atoms then move, by 0.4 amu^½ Å in mass-weighted distance, and give 0.17 eV to phonons, so the emission peaks at 1.61 eV. Of that relaxation, 0.09 eV is the correction for the cell's size, mostly for the ions' polarisation beyond it. The motion and its forces are only those within the cell. They relax too little within the cell for the phonons' energy to be told from noise, but by a classical estimate the band is 0.22 eV wide at half its height at 300 K. As it came, that energy is 84 meV, for a Huang–Rhys factor of 2.0, which is only for information. The two states' parabolas cross 3.8 eV up, which is the classical barrier to capture without light. Any error in HSE06's gap passes into these energies.", "The functionals r²SCAN and HSE06 agree that this defect can turn negative (an acceptor level), and that it is stable at a charge of 0 and −1. A level counts here however deep it is, and needn't dope the crystal. Further charges may be stable in each. The defect has no settled list of charges in DD-RSH-CAM. No level has a value in two of them. These results aren't independent: each hybrid starts from r²SCAN's structures and spins and tries no other charge, and r²SCAN takes HSE06's band edges.", "Across a series of dopants on Si's site in this crystal, r²SCAN, HSE06 and DD-RSH-CAM mostly agree on the trend of the levels that all three give as values. Among 16 dopants, 63 pairs of those levels have the same charges and lie at least 5% of the gap apart in some functional, and all three put 58 of these pairs in the same order. That leaves out any level that one of them doesn't settle, on which they may agree less. On whether a dopant can turn positive, negative, both or neither anywhere in the gap, they agree for 14 of the 20 whose stable charges all three give."]}, "run_times": {"this_property": ["Our DFT code, r²SCAN single point (2 atoms, 432 k-points): 3 s on 4 vCPUs (AMD EPYC).", "Our DFT code, HSE06 single point with band energies (2 atoms, 432 k-points, bands at 1 k-point): 4 s on 16 vCPUs (AMD EPYC).", "Our DFT code, r²SCAN single point with band energies (2 atoms, 10×10×10 k-mesh, bands at 4 k-points): 3 s on 4 vCPUs (AMD EPYC).", "Our DFT code, r²SCAN DFPT Γ-point phonons, permittivity and Born charges with their ground state (2 atoms, 432 k-points, further k-points of its own for the field's response): 5 s on 4 vCPUs (AMD EPYC).", "pydefect, finite-size charge corrections, 15 runs: 2 to 3 s each on 4 vCPUs, summing to 33 s.", "Its runs, timed or not, include those on the perfect crystal, and the semilocal search for the defect's structures."]}}